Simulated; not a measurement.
{"material": "Ta₃B₄ on SiGe(001)", "family": "metallic compounds on silicon and germanium", "design": {"semiconductor": "SiGe", "face": "(001)", "contact": "Ta3B4"}, "name": "Ta₃B₄ on SiGe(001)", "semiconductor": "SiGe", "semiconductor_face": "(001)", "contact": "Ta3B4", "contact_structure": "relaxed from COD 1511517", "contact_space_group": "Immm", "spin": "none, so any magnetic order is left out", "terminating_element": null, "segregated_element": null, "method": "Periodic cells of alternating semiconductor and contact, each with two interfaces and its own orientation of the contact, which takes the strain. The learned potential PET-MAD chose each cell's endings and arrangement. Our DFT code then relaxed all but the semiconductor's middle in r²SCAN (PAW, 480 eV). A barrier joins r²SCAN's Fermi level to the bulk's HSE06 band edges through the electrostatic potential in that middle, with spin–orbit coupling in the valence edge. It and the interface energy are means of the cell's two interfaces. The interface energy is against the bulk semiconductor and the strained contact, whose strain energy is the learned potential's, at the chemical potentials given, which are in the middle of any range that is left free, and against the pure element for any added atoms. That with no reservoir has each cell at the potentials that favour it least, of those that the two crystals allow. A relaxation has settled once its forces are under 0.12 eV/Å and the next step promises under 0.03 eV, or once they are under 0.35 eV/Å and two steps have gained under 0.03 eV.", "check_against_measurements": {"summary": "This method failed its comparison with measurements on such contacts. Against published barriers of 12 compound contacts on Si and Ge, half of them sputtered nitrides and most with one reading, it was 0.30 eV off (root mean square). The difference between two contacts was 0.36 eV off, which is worse than the 0.26 eV of predicting none, and had the right sign in only 7 of 18 pairs that differ by 0.2 eV or more. Three of the nitrides, including the worst miss, had an amorphous layer at the interface, which the calculation lacks, but it fails without them too. SiGe and interface energies are unchecked. So these values are this method's, and aren't known to be a real contact's.", "properties": {}}, "notes": ["with one cell, the barrier is that of the arrangement found, and another search could give a different one", "every interface is clean and at 0 K; the search lets the outer 3 to 4 Å of each crystal mix, which for a reactive metal can take up most or all of the contact, as that may be only 11 Å thick", "the search is short and can miss the lowest arrangement, and the barriers have no image lowering or band bending", "the k-mesh is shifted to leave out the zone's centre, so states at a band's very edge aren't sampled; a negative barrier means that the Fermi level lies in the band, and its size is rough", "VASP supplied the band edges' small steps from the k-mesh to the true extrema, and the spin–orbit shift", "SiGe is an ordered crystal, which stands for the alloy with equal parts"], "caution": "Some of these results are doubtful; see the notes after them.", "electron_barrier_eV": 0.8, "hole_barrier_eV": 0.23, "hse06_band_gap_eV": 1.03, "interface_energy_J_per_m2": 1.62, "interface_energy_with_no_reservoir_J_per_m2": 2.46, "values_are": "means over the cells", "cells_without_a_result": 0, "barrier_standard_error_eV": 0.14, "barrier_standard_error_is": "from the 0.14 eV by which such a contact's cells usually scatter", "chemical_potentials_against_the_elements_eV": {"Si": 0.01, "Ge": 0.01, "Ta": -0.97, "B": -0.72}, "cells": [{"contact_face": "(001)", "contact_strains_percent": [-1.1, -5.7], "area_angstrom2": 76.9, "formula": "B65Ge47Si45Ta57", "electron_barrier_eV": 0.8, "hole_barrier_eV": 0.23, "interface_energy_J_per_m2": 1.62, "rough_electron_barriers_at_the_semiconductors_upper_and_lower_faces_from_the_field_in_its_middle_eV": [0.91, 0.69], "k_mesh": [4, 4, 1], "largest_force_eV_per_angstrom": 0.117, "relaxation_settled": true, "thickest_mixed_layer_angstrom": 0.4, "contact_atoms": 122, "contact_atoms_over_3.6_angstrom_from_the_semiconductors": 88, "structure_from_the_learned_potential": {"lattice_angstrom": [[3.921, 7.841, 0.0], [-7.841, 3.921, 0.0], [1.016, -2.468, 41.689]], "species": ["Ta", "Ta", "Ta", "Ta", "Ta", "Ta", "Ta", "Ta", "B", "B", "B", "B", "B", "B", "B", "B", "B", "B", "B", "B", "B", "B", "B", "B", "Ta", "Ta", "Ta", "Ta", "Ta", "Ta", "Ta", "Ta", "Si", "Si", "Si", "Si", "Ge", "Ta", "Ge", "Si", "Ge", "Ge", "Ge", "Ge", "Ge", "Ge", "Si", "Si", "Si", "Si", "Si", "Ge", "Ge", "Ge", "Ge", "Ge", "Si", "Si", "Si", "Si", "Si", "Ge", "Ge", "Ge", "Ge", "Ge", "Si", "Si", "Si", "Si", "Si", "Ge", "Ge", "Ge", "Ge", "Ge", "Si", "Si", "Si", "Si", "Si", "Ge", "Ge", "Ge", "Ge", "Ge", "Si", "Si", "Si", "Si", "Si", "Ge", "Ge", "Ge", "Ge", "Ge", "Si", "Si", "Si", "Si", "Si", "Ge", "Ge", "Ge", "Ge", "Ge", "Si", "Si", "Si", "Si", "Si", "Ge", "Ge", "Ge", "Ge", "Ge", "Si", "Si", "Ge", "Ge", "Ge", "Si", "Ge", "Si", "Si", "B", "Ta", "Ta", "Ta", "Ta", "Ta", "Ta", "Ta", "Ta", "B", "B", "B", "B", "B", "B", "B", "B", "B", "B", "B", "B", "B", "B", "B", "B", "Ta", "Ta", "Ta", "Ta", "Ta", "Ta", "Ta", "Ta", "Ta", "Ta", "Ta", "Ta", "Ta", "Ta", "Ta", "Ta", "B", "B", "B", "B", "B", "B", "B", "B", "B", "B", "B", "B", "B", "B", "B", "B", "Ta", "Ta", "Ta", "Ta", "Ta", "Ta", "Ta", "Ta", "B", "B", "B", "B", "B", "B", "B", "B", "B", "B", "B", "B", "B", "B", "B", "B", "Ta", "Ta", "Ta", "Ta", "Ta", "Ta", "Ta", "Ta"], "cartesian_positions_angstrom": [[-0.58, 7.757, -16.985], [-3.509, 6.776, -16.975], [-1.552, 0.89, -16.974], [-5.482, 2.863, -16.971], [-6.45, 5.782, -16.964], [-4.497, 9.728, -16.964], [-2.529, 3.834, -16.958], [0.408, 4.812, -16.952], [-5.453, 7.758, -16.194], [1.399, 6.778, -16.189], [-3.527, 1.873, -16.192], [-2.534, 8.741, -16.189], [-1.552, 5.792, -16.176], [-4.485, 4.809, -16.167], [-0.581, 2.843, -16.158], [-7.446, 3.838, -16.137], [0.884, 8.247, -15.261], [-4.005, 3.334, -15.222], [-4.953, 6.274, -15.225], [-2.056, 7.27, -15.221], [-3.044, 10.215, -15.222], [1.886, 5.306, -15.209], [-0.088, 1.377, -15.214], [-1.051, 4.311, -15.139], [0.933, 3.316, -14.409], [-0.096, 6.32, -14.396], [-1.093, 9.231, -14.354], [-2.992, 5.279, -14.34], [-2.078, 2.346, -14.341], [-3.994, 8.26, -14.331], [-5.946, 4.308, -14.296], [2.803, 7.294, -14.275], [-4.945, 6.275, -12.97], [-3.037, 10.276, -12.859], [-0.118, 1.502, -12.732], [0.786, 8.379, -12.729], [1.768, 5.258, -12.691], [-0.811, 4.248, -12.516], [-3.614, 3.964, -11.971], [-1.103, 6.914, -12.087], [-3.329, 7.717, -11.644], [0.126, 9.701, -10.595], [-3.757, 9.862, -10.478], [-0.084, 2.473, -10.458], [-3.94, 5.745, -10.245], [-0.159, 5.568, -10.266], [1.99, 5.89, -9.167], [-5.98, 5.945, -9.078], [-1.834, 9.79, -9.085], [-1.955, 1.993, -9.061], [-2.022, 5.829, -8.814], [1.977, 7.836, -7.712], [-5.898, 3.937, -7.695], [-5.862, 7.887, -7.666], [-1.932, 7.879, -7.597], [-2.001, 3.85, -7.527], [0.042, 7.841, -6.252], [-3.98, 3.921, -6.223], [-3.918, 7.857, -6.244], [-0.005, -0.012, -6.274], [0.017, 3.923, -6.239], [-3.921, 1.96, -4.852], [-3.921, 5.881, -4.852], [-3.921, 9.802, -4.852], [0.0, 1.96, -4.852], [0.0, 5.881, -4.852], [1.96, 5.881, -3.465], [-1.96, 1.96, -3.465], [-1.96, 5.881, -3.465], [-1.96, 9.802, -3.465], [-5.881, 5.881, -3.465], [1.96, 7.841, -2.079], [-1.96, 3.921, -2.079], [-1.96, 7.841, -2.079], [-5.881, 3.921, -2.079], [1.96, 3.921, -2.079], [-3.921, 7.841, -0.693], [0.0, 0.0, -0.693], [0.0, 3.921, -0.693], [0.0, 7.841, -0.693], [-3.921, 3.921, -0.693], [-3.921, 9.802, 0.693], [0.0, 1.96, 0.693], [0.0, 5.881, 0.693], [-3.921, 1.96, 0.693], [-3.921, 5.881, 0.693], [-1.96, 5.881, 2.079], [-1.96, 9.802, 2.079], [-5.881, 5.881, 2.079], [1.96, 5.881, 2.079], [-1.96, 1.96, 2.079], [-1.96, 7.841, 3.465], [-5.881, 3.921, 3.465], [1.96, 3.921, 3.465], [1.96, 7.841, 3.465], [-1.96, 3.921, 3.465], [0.0, 3.921, 4.852], [0.0, 7.841, 4.852], [-3.921, 3.921, 4.852], [-3.921, 7.841, 4.852], [0.0, 0.0, 4.852], [-0.01, 5.915, 6.171], [-3.91, 1.984, 6.358], [-3.925, 5.85, 6.336], [-3.887, 9.769, 6.177], [-0.023, 1.959, 6.214], [1.973, 5.877, 7.473], [-1.865, 5.847, 7.679], [-2.044, 9.826, 7.706], [-5.98, 5.791, 7.698], [-1.879, 2.054, 7.773], [2.571, 7.792, 8.793], [1.379, 3.949, 8.774], [-2.02, 7.812, 9.025], [-1.144, 4.017, 9.1], [-6.617, 3.856, 9.121], [-3.59, 7.222, 10.767], [-0.456, 8.233, 10.783], [-3.358, 2.64, 10.835], [-4.606, 4.865, 10.818], [1.755, 6.958, 10.918], [2.128, 4.541, 10.941], [-0.042, 1.853, 11.529], [-1.059, 4.636, 11.605], [-2.968, 10.833, 11.653], [-2.017, 7.728, 12.184], [-3.973, 8.723, 13.037], [-0.053, 6.744, 13.046], [-1.024, 9.699, 13.072], [-2.988, 5.768, 13.079], [0.934, 3.82, 13.137], [-2.041, 2.814, 13.157], [2.892, 7.75, 13.167], [-5.901, 4.828, 13.178], [-2.012, 7.735, 13.954], [-2.986, 10.686, 13.985], [-1.033, 4.79, 13.994], [-0.048, 1.863, 13.998], [1.911, 5.778, 13.998], [0.922, 8.704, 14.003], [-4.938, 6.77, 14.002], [-3.968, 3.817, 14.024], [-2.503, 9.218, 14.918], [-1.518, 6.255, 14.925], [-0.543, 3.321, 14.95], [-5.433, 8.235, 14.952], [-7.396, 4.316, 14.959], [1.41, 7.24, 14.958], [-3.492, 2.341, 14.974], [-4.445, 5.293, 14.983], [-0.551, 8.22, 15.727], [-3.47, 7.256, 15.728], [0.438, 5.287, 15.745], [-4.458, 10.188, 15.743], [-5.443, 3.324, 15.753], [-2.497, 4.307, 15.756], [-1.525, 1.364, 15.757], [-6.417, 6.276, 15.757], [-2.498, 9.206, 17.6], [-4.459, 5.291, 17.599], [-7.399, 4.307, 17.603], [1.42, 7.248, 17.599], [-5.437, 8.23, 17.6], [-0.539, 3.329, 17.606], [-3.48, 2.345, 17.601], [-1.519, 6.271, 17.6], [-3.478, 7.248, 18.361], [-5.439, 3.327, 18.361], [-4.459, 10.188, 18.36], [0.442, 5.288, 18.36], [-6.418, 6.268, 18.362], [-1.52, 1.366, 18.362], [-0.539, 8.227, 18.361], [-2.5, 4.308, 18.361], [-3.968, 8.718, 19.326], [-5.928, 4.797, 19.328], [2.892, 7.737, 19.327], [-0.049, 6.757, 19.326], [0.933, 3.818, 19.328], [-2.01, 2.836, 19.328], [-1.029, 9.697, 19.327], [-2.988, 5.778, 19.327], [1.912, 5.778, 20.234], [-0.048, 1.857, 20.235], [0.932, 8.718, 20.235], [-2.008, 7.739, 20.234], [-1.028, 4.798, 20.235], [-3.968, 3.818, 20.235], [-2.988, 10.679, 20.235], [-4.948, 6.758, 20.235], [-3.97, 8.718, 21.142], [-5.93, 4.798, 21.146], [2.892, 7.739, 21.145], [-0.049, 6.759, 21.144], [0.931, 3.816, 21.144], [-2.009, 2.837, 21.144], [-1.028, 9.699, 21.143], [-2.99, 5.778, 21.145], [-4.46, 10.189, 22.109], [-6.419, 6.266, 22.111], [-1.518, 1.366, 22.111], [-0.539, 8.228, 22.11], [0.441, 5.287, 22.109], [-2.499, 4.307, 22.112], [-5.438, 3.328, 22.111], [-3.48, 7.247, 22.111], [-5.44, 8.227, 22.865], [-7.399, 4.306, 22.872], [1.421, 7.25, 22.868], [-1.521, 6.271, 22.867], [-0.538, 3.324, 22.869], [-3.476, 2.346, 22.868], [-2.499, 9.208, 22.861], [-4.46, 5.287, 22.873]]}, "structure_relaxed_in_r2scan": {"lattice_angstrom": [[3.921, 7.841, 0.0], [-7.841, 3.921, 0.0], [1.007, -2.431, 41.79]], "species": ["Ta", "Ta", "Ta", "Ta", "Ta", "Ta", "Ta", "Ta", "B", "B", "B", "B", "B", "B", "B", "B", "B", "B", "B", "B", "B", "B", "B", "B", "Ta", "Ta", "Ta", "Ta", "Ta", "Ta", "Ta", "Ta", "Si", "Si", "Si", "Si", "Ge", "Ta", "Ge", "Si", "Ge", "Ge", "Ge", "Ge", "Ge", "Ge", "Si", "Si", "Si", "Si", "Si", "Ge", "Ge", "Ge", "Ge", "Ge", "Si", "Si", "Si", "Si", "Si", "Ge", "Ge", "Ge", "Ge", "Ge", "Si", "Si", "Si", "Si", "Si", "Ge", "Ge", "Ge", "Ge", "Ge", "Si", "Si", "Si", "Si", "Si", "Ge", "Ge", "Ge", "Ge", "Ge", "Si", "Si", "Si", "Si", "Si", "Ge", "Ge", "Ge", "Ge", "Ge", "Si", "Si", "Si", "Si", "Si", "Ge", "Ge", "Ge", "Ge", "Ge", "Si", "Si", "Si", "Si", "Si", "Ge", "Ge", "Ge", "Ge", "Ge", "Si", "Si", "Ge", "Ge", "Ge", "Si", "Ge", "Si", "Si", "B", "Ta", "Ta", "Ta", "Ta", "Ta", "Ta", "Ta", "Ta", "B", "B", "B", "B", "B", "B", "B", "B", "B", "B", "B", "B", "B", "B", "B", "B", "Ta", "Ta", "Ta", "Ta", "Ta", "Ta", "Ta", "Ta", "Ta", "Ta", "Ta", "Ta", "Ta", "Ta", "Ta", "Ta", "B", "B", "B", "B", "B", "B", "B", "B", "B", "B", "B", "B", "B", "B", "B", "B", "Ta", "Ta", "Ta", "Ta", "Ta", "Ta", "Ta", "Ta", "B", "B", "B", "B", "B", "B", "B", "B", "B", "B", "B", "B", "B", "B", "B", "B", "Ta", "Ta", "Ta", "Ta", "Ta", "Ta", "Ta", "Ta"], "cartesian_positions_angstrom": [[-0.564, 7.732, -17.014], [-3.498, 6.746, -16.993], [-1.54, 0.868, -16.994], [-5.471, 2.83, -16.993], [-6.439, 5.761, -16.996], [-4.476, 9.698, -16.995], [-2.512, 3.808, -16.972], [0.416, 4.781, -16.979], [-5.439, 7.737, -16.219], [1.416, 6.753, -16.214], [-3.516, 1.849, -16.194], [-2.526, 8.709, -16.199], [-1.54, 5.772, -16.193], [-4.478, 4.774, -16.188], [-0.564, 2.818, -16.163], [-7.435, 3.812, -16.159], [0.896, 8.218, -15.269], [-3.996, 3.313, -15.199], [-4.947, 6.233, -15.249], [-2.044, 7.247, -15.218], [-3.031, 10.184, -15.235], [1.9, 5.276, -15.223], [-0.076, 1.342, -15.205], [-1.03, 4.28, -15.155], [0.96, 3.276, -14.418], [-0.079, 6.293, -14.418], [-1.07, 9.216, -14.364], [-2.975, 5.264, -14.363], [-2.052, 2.31, -14.341], [-3.993, 8.215, -14.338], [-5.962, 4.279, -14.332], [2.825, 7.256, -14.296], [-4.893, 6.217, -12.938], [-3.007, 10.209, -12.843], [-0.096, 1.519, -12.716], [0.756, 8.383, -12.665], [1.748, 5.231, -12.692], [-0.766, 4.191, -12.502], [-3.288, 4.026, -11.77], [-1.104, 6.861, -12.099], [-3.311, 7.759, -11.662], [0.078, 9.744, -10.585], [-3.786, 9.918, -10.482], [-0.086, 2.368, -10.447], [-3.992, 5.81, -10.237], [-0.163, 5.528, -10.255], [1.968, 5.893, -9.138], [-6.005, 5.934, -9.035], [-1.875, 9.806, -9.062], [-1.983, 1.982, -9.045], [-2.033, 5.875, -8.828], [1.965, 7.835, -7.689], [-5.89, 3.936, -7.662], [-5.871, 7.886, -7.648], [-1.947, 7.898, -7.584], [-2.008, 3.876, -7.547], [0.028, 7.841, -6.242], [-3.967, 3.924, -6.214], [-3.925, 7.855, -6.233], [-0.007, -0.014, -6.263], [0.004, 3.929, -6.239], [-3.921, 1.96, -4.852], [-3.921, 5.881, -4.852], [-3.921, 9.802, -4.852], [0.0, 1.96, -4.852], [0.0, 5.881, -4.852], [1.96, 5.881, -3.465], [-1.96, 1.96, -3.465], [-1.96, 5.881, -3.465], [-1.96, 9.802, -3.465], [-5.881, 5.881, -3.465], [1.96, 7.841, -2.079], [-1.96, 3.921, -2.079], [-1.96, 7.841, -2.079], [-5.881, 3.921, -2.079], [1.96, 3.921, -2.079], [-3.921, 7.841, -0.693], [0.0, 0.0, -0.693], [0.0, 3.921, -0.693], [0.0, 7.841, -0.693], [-3.921, 3.921, -0.693], [-3.921, 9.802, 0.693], [0.0, 1.96, 0.693], [0.0, 5.881, 0.693], [-3.921, 1.96, 0.693], [-3.921, 5.881, 0.693], [-1.96, 5.881, 2.079], [-1.96, 9.802, 2.079], [-5.881, 5.881, 2.079], [1.96, 5.881, 2.079], [-1.96, 1.96, 2.079], [-1.96, 7.841, 3.465], [-5.881, 3.921, 3.465], [1.96, 3.921, 3.465], [1.96, 7.841, 3.465], [-1.96, 3.921, 3.465], [0.0, 3.921, 4.852], [0.0, 7.841, 4.852], [-3.921, 3.921, 4.852], [-3.921, 7.841, 4.852], [0.0, 0.0, 4.852], [-0.021, 5.913, 6.158], [-3.913, 1.987, 6.343], [-3.933, 5.844, 6.332], [-3.895, 9.767, 6.156], [-0.011, 1.957, 6.215], [1.964, 5.863, 7.442], [-1.874, 5.843, 7.648], [-2.054, 9.809, 7.661], [-5.974, 5.763, 7.715], [-1.881, 2.056, 7.747], [2.561, 7.781, 8.738], [1.377, 3.941, 8.745], [-2.015, 7.812, 8.977], [-1.132, 4.032, 9.058], [-6.682, 3.79, 9.074], [-3.598, 7.259, 10.705], [-0.443, 8.272, 10.72], [-3.387, 2.691, 10.871], [-4.548, 4.947, 10.87], [1.761, 6.99, 10.889], [2.092, 4.572, 10.923], [-0.034, 1.87, 11.553], [-1.063, 4.651, 11.528], [-2.936, 10.86, 11.553], [-2.014, 7.753, 12.166], [-3.977, 8.744, 13.028], [-0.039, 6.759, 13.025], [-1.03, 9.722, 13.049], [-2.974, 5.78, 13.051], [0.932, 3.85, 13.136], [-2.029, 2.843, 13.15], [2.905, 7.743, 13.148], [-5.896, 4.826, 13.165], [-2.004, 7.751, 13.921], [-2.984, 10.694, 13.979], [-1.023, 4.811, 13.987], [-0.042, 1.872, 13.983], [1.915, 5.793, 13.975], [0.93, 8.722, 13.957], [-4.938, 6.783, 13.958], [-3.963, 3.831, 14.006], [-2.499, 9.244, 14.899], [-1.511, 6.259, 14.898], [-0.538, 3.332, 14.952], [-5.421, 8.249, 14.923], [-7.391, 4.328, 14.954], [1.41, 7.253, 14.922], [-3.494, 2.351, 14.944], [-4.432, 5.309, 14.952], [-0.541, 8.235, 15.715], [-3.469, 7.267, 15.715], [0.449, 5.3, 15.744], [-4.459, 10.2, 15.744], [-5.434, 3.342, 15.756], [-2.494, 4.316, 15.757], [-1.528, 1.373, 15.749], [-6.4, 6.289, 15.748], [-2.494, 9.214, 17.604], [-4.453, 5.3, 17.603], [-7.394, 4.319, 17.608], [1.426, 7.259, 17.603], [-5.434, 8.239, 17.603], [-0.533, 3.336, 17.61], [-3.475, 2.354, 17.604], [-1.515, 6.282, 17.605], [-3.476, 7.258, 18.388], [-5.434, 3.336, 18.39], [-4.454, 10.199, 18.385], [0.446, 5.298, 18.387], [-6.412, 6.279, 18.388], [-1.517, 1.374, 18.387], [-0.532, 8.237, 18.384], [-2.493, 4.317, 18.391], [-3.963, 8.727, 19.338], [-5.923, 4.807, 19.34], [2.896, 7.747, 19.34], [-0.045, 6.767, 19.338], [0.938, 3.828, 19.341], [-2.006, 2.846, 19.34], [-1.025, 9.706, 19.338], [-2.983, 5.788, 19.338], [1.917, 5.788, 20.265], [-0.042, 1.867, 20.267], [0.936, 8.728, 20.27], [-2.006, 7.748, 20.267], [-1.023, 4.804, 20.272], [-3.964, 3.826, 20.266], [-2.986, 10.691, 20.267], [-4.944, 6.767, 20.266], [-3.964, 8.728, 21.197], [-5.924, 4.807, 21.199], [2.897, 7.747, 21.196], [-0.045, 6.767, 21.196], [0.937, 3.826, 21.197], [-2.003, 2.845, 21.197], [-1.024, 9.705, 21.197], [-2.984, 5.786, 21.197], [-4.455, 10.196, 22.151], [-6.415, 6.276, 22.149], [-1.511, 1.376, 22.15], [-0.534, 8.236, 22.151], [0.446, 5.296, 22.15], [-2.492, 4.315, 22.15], [-5.435, 3.335, 22.148], [-3.475, 7.256, 22.146], [-5.434, 8.237, 22.93], [-7.394, 4.311, 22.93], [1.425, 7.257, 22.93], [-1.518, 6.284, 22.929], [-0.533, 3.333, 22.934], [-3.472, 2.354, 22.93], [-2.493, 9.215, 22.926], [-4.454, 5.293, 22.927]]}}], "notes_on_the_results": {"notes": ["at hole barriers under 0.13 eV the Fermi level is inside r²SCAN's own valence band, whose holes may hold the barrier up", "the search could add or remove atoms at the chemical potentials given, as if from a reservoir, and the interface energy includes what that gained; had the two crystals been their only source, with pure elements left over, the same cells would give 2.46 J/m², or less if those elements reacted in turn"]}, "run_times": ["structure search with the learned potential PET-MAD (214 atoms): 1,135 s on 16 vCPUs (AMD EPYC).", "r²SCAN relaxation in our DFT code (214 atoms): 310 s on 16 vCPUs (AMD EPYC).", "r²SCAN single point in our DFT code (214 atoms): 354 s on 60 vCPUs (AMD EPYC)."]}